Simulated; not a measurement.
{"formula": "Cu2ZnAlTe4", "space_group": "I-42m", "property": "relaxed structure and formation energy", "method": {"name": "r²SCAN+rVV10", "program": "dft"}, "notes": ["A learned potential took the relaxation's first steps, and DFT finished it. No distortion of lower symmetry was looked for, except any that an order of spins or orbitals brings, so the crystal may be unstable against one.", "The values with spin–orbit coupling rest on a further run, with no atom moved. All the others leave it out.", "The hull is built from a list of measured and predicted phases of these elements, in the same method. Most of those were relaxed by a learned potential and then loosely by DFT, which in a few left the potential's cell as it was.", "In our tests the cohesive energies of 22 transition metals missed by 0.4 eV per atom on average, and a compound carries its elements' errors in proportion.", "The states at the Fermi level are averaged over about 0.1 eV.", "The formation energy is relative to fcc Cu, hcp Zn, fcc Al and trigonal Te.", "Our list of phases has no other structure of this formula, so none was compared."], "values": {"formation_energy_eV_per_atom": -0.336, "energy_above_hull_meV_per_atom": 14, "cohesive_energy_eV_per_atom": 3.3, "band_gap_eV": 0.0, "states_at_fermi_level_per_eV_per_atom": 0.51, "unenhanced_sommerfeld_coefficient_mJ_per_K2_per_mol_of_atoms": 1.2, "density_g_per_cm3": 5.68, "volume_Å3_per_atom": 26.65, "magnetic_order": "none", "formation_energy_with_spin_orbit_eV_per_atom": -0.33, "band_gap_with_spin_orbit_eV": 0.0, "states_at_fermi_level_with_spin_orbit_per_eV_per_atom": 0.48, "dimensions_of_bonding": 3, "is_polar": false, "nearest_neighbours_Å": {"Cu–Te": 2.55, "Zn–Te": 2.62, "Al–Te": 2.63}, "neighbours": {"Cu": "4 Te at 2.55 Å [CuTe₄ tetrahedron]", "Zn": "4 Te at 2.62 Å [ZnTe₄ tetrahedron]", "Al": "4 Te at 2.63 Å [AlTe₄ tetrahedron]", "Te": "2 Cu at 2.55 Å, 1 Zn at 2.62 Å and 1 Al at 2.63 Å"}, "lowest_mixture_of_other_formulas": [{"formula": "CuZn2AlTe4", "space_group": "I-42m", "share_of_atoms": 0.5, "formation_energy_eV_per_atom": -0.466, "structure_is_from": "our own calculations"}, {"formula": "CuTe", "space_group": "Pmmn", "share_of_atoms": 0.25, "formation_energy_eV_per_atom": -0.069, "structure_is_from": "the Materials Project"}, {"formula": "CuAlTe2", "space_group": "I-42d", "share_of_atoms": 0.25, "formation_energy_eV_per_atom": -0.398, "structure_is_from": "the Materials Project"}], "energy_above_that_mixture_meV_per_atom": 14}, "structure": {"cell": {"a": 5.932, "c": 12.121}, "sites": [["Cu", "4d", 0, 0.5, 0.25], ["Zn", "2a", 0, 0, 0], ["Al", "2b", 0, 0, 0.5], ["Te", "8i", 0.2501, 0.2501, 0.3696]], "relaxed_in": "r²SCAN+rVV10", "before_relaxation": {"source": "a calculated one from the Alexandria database", "space_group": "I-42m", "cell": {"a": 6.017, "c": 12.285}, "sites": [["Cu", "4d", 0, 0.5, 0.25], ["Zn", "2a", 0, 0, 0], ["Al", "2b", 0, 0, 0.5], ["Te", "8i", 0.2493, 0.2493, 0.3696]]}}, "notes_on_the_results": {"notes": ["Through its 4 Te, Cu shares corners with 4 Cu (Cu–Te–Cu 111°), 4 Zn and 4 Al. Through its 4 Te, Zn shares corners with 8 Cu and 4 Al. Through its 4 Te, Al shares corners with 8 Cu and 4 Zn.", "No lower state came from starting with parallel or opposed spins."], "on_the_method": {"known_error": "On compounds with a large volume per atom in our tests, it missed measured formation enthalpies by 0.06 eV per atom and volumes by 1.7% on average. Its competing phases and elements may have used any of our builds. Put on one zero, their energies agreed within 0.13 meV per atom in nine of ten, but about one magnetic run in fifty ended in another state."}}, "run_times": {"relaxation_and_ground_state": ["The learned potential PET-MAD, first guess at the structure, which DFT may not use (8 atoms): 15 s on 4 vCPUs (AMD EPYC).", "r²SCAN+rVV10 single point, 8 runs (8 atoms): from 8 s (144 k-points, light settings) to 20 s (392 k-points) on 4 vCPUs, summing to 1.9 min.", "r²SCAN+rVV10 single point, 4 runs (16 atoms, 72 k-points, spin-polarised, light settings): 9 to 12 s each on 16 vCPUs (AMD EPYC), summing to 42 s.", "r²SCAN+rVV10 relaxation (8 atoms, 200 k-points, 5 steps): 9 s on 16 vCPUs (AMD EPYC).", "r²SCAN+rVV10 single point with band energies (8 atoms, 200 k-points, bands at 112 k-points): 7 s on 16 vCPUs (AMD EPYC).", "r²SCAN+rVV10 single point with density of states (8 atoms, 5×5×5 k-mesh, 10×10×10 k-mesh for the density of states): 9 s on 16 vCPUs (AMD EPYC).", "r²SCAN+rVV10+SOC single point with density of states (8 atoms, 5×5×5 k-mesh, 10×10×10 k-mesh for the density of states): 25 s on 16 vCPUs (AMD EPYC).", "Together these used 33 vCPU-minutes."]}}